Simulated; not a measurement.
{"formula": "Ba2ZnTeO6", "space_group": "R-3m", "property": "phonon spectrum", "method": {"name": "harmonic phonons by finite displacements in r²SCAN", "program": "Our DFT code for the forces and phonopy 4.13 for the interpolation, with our own scripts for the force constants and sums", "known_error": "In our tests of r²SCAN, 11 of 136 crystals with a measured structure had an imaginary mode, and in 7 crystals whose lowest mode was at 20i to 73i cm⁻¹, VASP's lay within 9 cm⁻¹ of it."}, "notes": ["The force constants are from frozen waves at 4 distinct wavevectors, on a superlattice that is at least 11 Å across.", "The LO–TO splitting is from Born charges and ε∞ found by perturbation theory in our DFT code with r²SCAN.", "The optical frequencies at Γ are without the shift of the longitudinal modes.", "The zone's boundary is listed only where a wave doubles the cell.", "The dispersion's lines are in the reciprocal axes of the conventional cell, and run from Γ up to the wave that doubles the primitive cell. A point with * is interpolated, which is least sure for the lowest branches, and can make a real mode imaginary. At ζ = 0 the longitudinal modes have their shift for that direction.", "A negative frequency is an imaginary one.", "Wavevectors q are in the reciprocal axes of the conventional cell.", "The values leave out spin–orbit coupling.", "The remaining notes are on the crystal's structure and ground state.", "The gap in r²SCAN is typically 20 to 30% too narrow, by our tests."], "caution": "Some of these results are doubtful; see the notes after them.", "values": {"has_imaginary_modes": true, "most_imaginary_frequency_cm-1": -36, "most_imaginary_at": "Γ", "highest_frequency_cm-1": 752, "optical_frequencies_at_gamma_cm-1": [-36, -36, 52, 62, 62, 82, 92, 95, 95, 100, 106, 114, 114, 117, 117, 128, 128, 133, 133, 151, 165, 183, 183, 193, 193, 217, 223, 234, 241, 241, 255, 299, 299, 346, 346, 364, 366, 366, 379, 383, 383, 394, 394, 444, 456, 566, 566, 603, 603, 607, 607, 639, 639, 658, 690, 737, 743], "highest_longitudinal_frequency_at_gamma_cm-1": 752, "frequencies_at_zone_boundary_cm-1": {"q = (0, 0, 3/2)": [-34, -34, 40, 40, 43, 43, 64, 80, 87, 92, 95, 100, 100, 110, 110, 119, 119, 122, 128, 128, 130, 130, 143, 146, 178, 178, 195, 195, 239, 240, 245, 245, 251, 276, 296, 296, 347, 347, 365, 365, 380, 382, 382, 397, 397, 410, 459, 483, 570, 570, 592, 592, 616, 616, 638, 638, 689, 704, 743, 752], "q = (1/2, 0, 1/2)": [52, 66, 69, 79, 79, 82, 83, 83, 87, 96, 100, 105, 108, 115, 119, 127, 127, 137, 144, 145, 153, 155, 169, 178, 180, 181, 191, 200, 218, 231, 233, 260, 273, 274, 296, 308, 351, 354, 357, 358, 388, 389, 392, 404, 406, 424, 442, 455, 569, 591, 615, 617, 627, 640, 655, 659, 684, 696, 723, 735], "q = (0, 1/2, 1)": [54, 66, 67, 78, 78, 81, 82, 86, 92, 98, 101, 102, 104, 105, 108, 124, 129, 136, 137, 147, 164, 174, 176, 182, 187, 188, 190, 194, 206, 224, 227, 260, 269, 279, 299, 305, 349, 353, 358, 361, 390, 390, 390, 399, 419, 419, 440, 457, 566, 604, 606, 620, 627, 641, 641, 669, 683, 694, 725, 734]}, "dispersion_cm-1": {"(ζ, 0, 0)": {"ζ = 0": [-36, -36, 0, 0, 0, 52, 62, 63, 82, 92, 95, 95, 100, 106, 114, 114, 117, 120, 128, 133, 133, 151, 163, 165, 183, 183, 193, 217, 220, 223, 234, 241, 241, 255, 299, 301, 346, 364, 365, 366, 366, 379, 383, 394, 394, 439, 444, 456, 567, 567, 603, 603, 607, 626, 639, 658, 690, 706, 737, 743], "ζ = 3/4*": [22, 56, 59, 65, 72, 77, 80, 81, 89, 93, 94, 102, 106, 107, 108, 116, 119, 128, 131, 138, 145, 148, 156, 165, 179, 182, 196, 201, 220, 238, 244, 251, 255, 266, 295, 306, 348, 349, 362, 364, 380, 383, 392, 396, 406, 422, 451, 457, 570, 588, 592, 616, 622, 639, 639, 647, 687, 705, 728, 741], "ζ = 3/2": [54, 66, 67, 78, 78, 81, 82, 86, 92, 98, 101, 102, 104, 105, 108, 124, 129, 136, 137, 147, 164, 174, 176, 182, 187, 188, 190, 194, 206, 224, 227, 260, 269, 279, 299, 305, 349, 353, 358, 361, 390, 390, 390, 399, 419, 419, 440, 457, 566, 604, 606, 620, 627, 641, 641, 669, 683, 694, 725, 734]}, "(ζ, ζ, 0)": {"ζ = 0": [-36, -36, 0, 0, 0, 52, 62, 63, 82, 92, 95, 95, 100, 106, 114, 114, 117, 120, 128, 133, 133, 151, 163, 165, 183, 183, 193, 217, 220, 223, 234, 241, 241, 255, 299, 301, 346, 364, 365, 366, 366, 379, 383, 394, 394, 439, 444, 456, 567, 567, 603, 603, 607, 626, 639, 658, 690, 706, 737, 743], "ζ = 1/3*": [66, 68, 73, 80, 80, 87, 90, 90, 96, 98, 99, 107, 108, 114, 118, 126, 129, 139, 140, 144, 152, 162, 174, 176, 186, 187, 191, 200, 210, 225, 247, 251, 273, 284, 300, 305, 352, 353, 354, 359, 390, 390, 402, 403, 407, 422, 446, 447, 582, 585, 615, 616, 629, 647, 649, 656, 682, 711, 713, 731], "ζ = 1/2": [54, 66, 67, 78, 78, 81, 82, 86, 92, 98, 101, 102, 104, 105, 108, 124, 129, 136, 137, 147, 164, 174, 176, 182, 187, 188, 190, 194, 206, 224, 227, 260, 269, 279, 299, 305, 349, 353, 358, 361, 390, 390, 390, 399, 419, 419, 440, 457, 566, 604, 606, 620, 627, 641, 641, 669, 683, 694, 725, 734]}, "(0, 0, ζ)": {"ζ = 0": [-36, -36, 0, 0, 0, 52, 62, 62, 82, 95, 95, 98, 106, 114, 114, 116, 117, 117, 128, 128, 133, 133, 151, 183, 183, 186, 193, 193, 217, 234, 241, 241, 255, 280, 299, 299, 346, 346, 366, 366, 379, 383, 383, 394, 394, 414, 456, 484, 567, 567, 603, 603, 607, 607, 639, 639, 690, 705, 743, 752], "ζ = 3/4*": [-35, -35, 22, 22, 50, 56, 56, 58, 81, 96, 97, 97, 103, 112, 112, 118, 118, 119, 128, 128, 131, 131, 147, 166, 180, 180, 194, 194, 230, 237, 243, 243, 253, 278, 298, 298, 347, 347, 366, 366, 379, 382, 382, 396, 396, 412, 458, 484, 568, 568, 596, 596, 612, 612, 639, 639, 690, 705, 743, 752], "ζ = 3/2": [-34, -34, 40, 40, 43, 43, 64, 80, 87, 92, 95, 100, 100, 110, 110, 119, 119, 122, 128, 128, 130, 130, 143, 146, 178, 178, 195, 195, 239, 240, 245, 245, 251, 276, 296, 296, 347, 347, 365, 365, 380, 382, 382, 397, 397, 410, 459, 483, 570, 570, 592, 592, 616, 616, 638, 638, 689, 704, 743, 752]}}, "density_of_states": {"bin_width_cm-1": 40, "percent_of_modes": [1, 9, 17, 10, 9, 5, 5, 4, 5, 8, 4, 3, 0, 0, 4, 6, 4, 4, 3], "percent_imaginary": 0.3}, "mean_frequency_cm-1": null, "zero_point_energy_meV_per_atom": null, "vibrational_entropy_J_per_K_mol_atoms": null, "isochoric_heat_capacity_J_per_K_mol_atoms": null}, "structure": {"cell": {"a": 5.835, "c": 28.715}, "sites": [["Ba", "6c", 0, 0, 0.1276], ["Ba", "6c", 0, 0, 0.2812], ["Zn", "6c", 0, 0, 0.4032], ["Te", "3a", 0, 0, 0], ["Te", "3b", 0, 0, 0.5], ["O", "18h", 0.1531, 0.8469, 0.4598], ["O", "18h", 0.1553, 0.8447, 0.0391]], "relaxed_in": "r²SCAN", "starting_structure": "a calculated one from the Materials Cloud three-dimensional crystals database, as copied in the data set Massive Atomic Diversity"}, "ground_state": {"method": "r²SCAN", "program": "our DFT code", "energy_above_hull_meV_per_atom": 0, "magnetic_order": "none"}, "notes_on_the_results": {"notes": ["There are imaginary modes at 2 of the 4 wavevectors that were calculated. The lowest calculated mode is 36i cm⁻¹ at Γ. It has 83% of its kinetic energy on O and 11% on Ba. O moves furthest. So the crystal would distort at 0 K, unless zero-point motion prevents it. Heat can make such a structure stable, which harmonic phonons can't show.", "The sums over the modes don't count as values, since they need every mode to be real. With every imaginary mode, which is 0.3% of all, taken as a real one of the same size, the sums over the zone give a mean frequency of 298 cm⁻¹, a zero-point energy of 55.5 meV per atom, and at 298 K an entropy of 25.5 and a heat capacity of 20.3 J/(K·mol of atoms). The lowest gap in the spectrum runs from 284 to 295 cm⁻¹."]}, "run_times": {"this_property": ["Our DFT code, r²SCAN single point (20 atoms, 128 k-points): 20 s on 4 vCPUs (AMD EPYC).", "Our DFT code, r²SCAN single point, 64 runs: from 15 s (20 atoms, 128 k-points) to 1.7 min (40 atoms, 64 k-points) on 16 vCPUs, summing to 39 min.", "Our DFT code, r²SCAN DFPT permittivity and Born charges with their ground state (20 atoms, 64 k-points, further k-points of its own for the field's response): 26 s on 16 vCPUs (AMD EPYC).", "phonopy, phonon spectrum and thermal properties from given force constants (20 atoms): 5 s on 4 vCPUs (AMD EPYC).", "phonopy, phonon density of states from given force constants (20 atoms): 3 s on 4 vCPUs (AMD EPYC).", "phonopy, phonon dispersion from given force constants (20 atoms): 1 s on 4 vCPUs (AMD EPYC).", "Together these used 11 vCPU-hours."]}}